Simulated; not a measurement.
{"subject": "Diffusion of Cl in place of Ni, with one Ni vacancy, along the Σ5 (210)[001] symmetric tilt boundary of NiSi2 (fluorite)", "series": ["Vacancies, alone or with a guest, diffusing along the Σ5 (210)[001] symmetric tilt boundary of NiSi2 (fluorite), in which the moving element changes", "Diffusion of Cl in place of Ni, with one Ni vacancy, along grain boundaries of NiSi2 (fluorite), in which the boundary changes"], "method": "Plane-wave PAW r²SCAN, at a cutoff of 480 eV, with no spin–orbit coupling, zero-point energy, tunnelling or entropy. The periodic cell has 252 sites and one defect, 10.8 Å from its images. Its size is fixed, as are the atoms at its second boundary, 12.9 Å away. The perfect crystal's cell has 96 sites, and meshes that are about as dense. A learned potential proposed the defect's forms and the hops between them, some of several atoms at once, within about 4.5 Å of the boundary. An optimiser of ours then relaxed on r²SCAN's forces the forms that might be lowest, and the forms and saddles of the lowest routes, aiming at 0.03 eV/Å, on 3 k-points and with a Gaussian smearing of 0.25 eV. Those runs had no spin. It passed by those of the host's hops that the potential, corrected by the case's DFT results, put about 0.3 eV or more under their route's top. For some lesser hop it found only a path that stays under the route's top, and no saddle. Hops in which atoms pass from site to site in a ring round the cell, or that take an antisite about half its width from the rest of the defect, were left out. Each relaxed hop was traced from end to end, in steps that move no atom by more than about 1 Å, so a short one may have no points but its ends and its top. No frequencies were calculated. Each energy is a single point on 19 k-points, with a search for lower electronic states, extrapolated from a smearing of 0.15 eV. There the program solves a few k-points and interpolates to the rest, and the search's trials take a coarser mesh. The other methods are such single points on r²SCAN's deciding structures, on 19 k-points, scaled to their own volume of NiSi2: PBEsol (390 eV, lengths × 1.0007) and RPBE (390 eV, lengths × 1.0174). Lengths, charges and moments are r²SCAN's. A route is a chain of hops that carries Cl on without end, at least partly along the named direction, and its migration barrier is its highest point over that defect's lowest form. A guest and its vacancy or extra atom travel together, within about half the cell's width, so routes on which they part are left out. Of the host's atoms only Ni was sent from site to site, so forms and routes with antisites weren't sought, though any that turned up count. They could raise or lower the barrier. Each migration barrier counts from the lowest state in its own cell, so where the boundary binds the mover it can have a higher one than the crystal and still carry more.", "known_errors": "In random cases without a gap, a second search, twice as hard and on another potential, changed the easiest direction's value by 0.03 eV on average (2% of the mean value), and by over 0.1 eV in 4 of 32, and the other direction's by 0.02 eV on average (1% of the mean value), and by over 0.1 eV in 3 of 32. In tests, mostly of metals' grain boundaries, a new search in a cell of about twice the area changed the easiest direction's value by 0.15 eV on average (8% of the mean value), and by over 0.1 eV in 7 of 12, and the other direction's by 0.13 eV on average (6% of the mean value), and by over 0.1 eV in 3 of 11. One ordered boundary or interface at 0 K isn't a real one, which is more disordered and has many routes. ", "lab_check": "Too few measurements could be compared to pass or fail our migration barriers in conducting compounds. The mean error of r²SCAN was 1.56 eV for 3 loosely measured activation energies of guests in films of TiN (205% of their size, with all of ours too high). Such measurements disagree widely, and a film may have open gaps between its grains.", "clean_boundary": {"method": "r²SCAN", "crystal": "fluorite", "sigma": 5, "disorientation_deg": 36.87, "energy_J_m2": 0.953, "excess_volume_A": 0.22, "roomiest_hole_radius_A": 2.45, "roomiest_hole_radius_in_the_bulk_A": 2.33, "repeat_in_coincidence_cells": 2, "found_by": "A search of 6,243 trials on interatomic potentials, ranked by the learned PET-MAD, varied the grains' slide, the boundary's number of atoms and its repeat, at the crystal's composition. r²SCAN relaxed the lowest candidates, and this is the lowest of those that ended soundly, or the simplest that ties with it. Another form lies within 3% of its energy.", "parted_faces": "That work of separation is to the faces that its cut leaves. "}, "doubts": ["At the boundary a lone Ni vacancy's lowest route passes through antisites in r²SCAN. Those weren't sought systematically beside the guest, so the guest's barrier may be too high, and its values don't compare with that vacancy's.", "Some of these results are doubtful; see the notes after them."], "in_the_perfect_crystal": [{"defect": "Cl in place of Ni, with one Ni vacancy", "searched": {"PET-MAD": {"starts": 108, "forms": 30, "paths": 522}, "r²SCAN": {"forms": 8, "paths": 5, "further_tops_looked_at": 6}}, "forms": [{"form": "A", "Cl": {"neighbours_A": {"Ni": [2.16], "Si": [2.19]}, "next_atom_beyond_those_A": 2.82, "Voronoi_volume_A3": 18.5, "from_the_nearest_Ni_site_A": 1.89, "Bader_charge_e": -0.75}, "antisites": ["Si on Ni, 2.3 Å from the empty site", "Si on Ni, 4.5 Å from the empty site"], "atoms_between_sites": ["Cl"], "element_of_the_empty_site": "Si", "emptiest_Ni_site_before_it_was_emptied": {"neighbours_A": {"Si": [2.33, 2.33, 2.33, 2.33, 2.33, 2.33, 2.33, 2.33]}, "next_atom_beyond_those_A": 3.81, "Voronoi_volume_A3": 11.0}, "nearest_atom_to_that_site_now_A": 0.1, "Cl_to_that_A": 2.96, "host_atoms_well_off_their_sites": 2, "over_the_lowest_form_eV": {"r²SCAN": 0.0}}, {"form": "B", "Cl": {"neighbours_A": {"Si": [2.17, 2.17]}, "next_atom_beyond_those_A": 3.05, "Voronoi_volume_A3": 19.2, "from_the_nearest_Ni_site_A": 1.91, "Bader_charge_e": -0.92}, "antisites": ["Si on Ni, 2.3 Å from the empty site", "Si on Ni, 2.3 Å from the empty site"], "atoms_between_sites": ["Cl"], "element_of_the_empty_site": "Si", "emptiest_Ni_site_before_it_was_emptied": {"neighbours_A": {"Si": [2.33, 2.33, 2.33, 2.33, 2.33, 2.33, 2.33, 2.33]}, "next_atom_beyond_those_A": 3.81, "Voronoi_volume_A3": 11.0}, "nearest_atom_to_that_site_now_A": 0.26, "Cl_to_that_A": 1.91, "host_atoms_well_off_their_sites": 2, "over_the_lowest_form_eV": {"r²SCAN": 0.03}}, {"form": "C", "Cl": {"neighbours_A": {"Si": [2.19, 2.39, 2.87], "Ni": [2.59, 2.76]}, "next_atom_beyond_those_A": 2.95, "Voronoi_volume_A3": 17.3, "from_the_nearest_Ni_site_A": 1.72, "Bader_charge_e": -0.81}, "antisites": ["Si on Ni, 3.8 Å from the empty site"], "atoms_between_sites": ["Cl"], "element_of_the_empty_site": "Ni", "emptiest_Ni_site_before_it_was_emptied": {"neighbours_A": {"Si": [2.33, 2.33, 2.33, 2.33, 2.33, 2.33, 2.33, 2.33]}, "next_atom_beyond_those_A": 3.81, "Voronoi_volume_A3": 11.0}, "nearest_atom_to_that_site_now_A": 0.16, "Cl_to_that_A": 3.2, "host_atoms_well_off_their_sites": 1, "over_the_lowest_form_eV": {"r²SCAN": 0.09}}, {"form": "D", "Cl": {"neighbours_A": {"Si": [2.09, 2.37]}, "next_atom_beyond_those_A": 2.77, "Voronoi_volume_A3": 18.0, "from_the_nearest_Ni_site_A": 1.7, "Bader_charge_e": -0.89}, "antisites": ["Si on Ni, 3.8 Å from the empty site"], "atoms_between_sites": ["Cl"], "element_of_the_empty_site": "Ni", "emptiest_Ni_site_before_it_was_emptied": {"neighbours_A": {"Si": [2.33, 2.33, 2.33, 2.33, 2.33, 2.33, 2.33, 2.33]}, "next_atom_beyond_those_A": 3.81, "Voronoi_volume_A3": 11.0}, "nearest_atom_to_that_site_now_A": 0.2, "Cl_to_that_A": 2.19, "host_atoms_well_off_their_sites": 1, "over_the_lowest_form_eV": {"r²SCAN": 0.19}}, {"form": "E", "Cl": {"neighbours_A": {"Ni": [2.24], "Si": [2.46, 2.48]}, "next_atom_beyond_those_A": 2.77, "Voronoi_volume_A3": 18.0, "from_the_nearest_Ni_site_A": 1.49, "Bader_charge_e": -0.69}, "antisites": ["Ni on Si, 2.3 Å from the empty site", "Si on Ni, 3.8 Å from the empty site", "Si on Ni, 3.8 Å from the empty site"], "atoms_between_sites": ["Cl"], "element_of_the_empty_site": "Ni", "emptiest_Ni_site_before_it_was_emptied": {"neighbours_A": {"Si": [2.33, 2.33, 2.33, 2.33, 2.33, 2.33, 2.33, 2.33]}, "next_atom_beyond_those_A": 3.81, "Voronoi_volume_A3": 11.0}, "nearest_atom_to_that_site_now_A": 0.15, "Cl_to_that_A": 2.4, "host_atoms_well_off_their_sites": 3, "over_the_lowest_form_eV": {"r²SCAN": 1.27}}, {"form": "F", "Cl": {"neighbours_A": {"Si": [2.26, 2.26], "Ni": [2.29]}, "next_atom_beyond_those_A": 2.72, "Voronoi_volume_A3": 16.2, "from_the_nearest_Ni_site_A": 2.02, "Bader_charge_e": -0.86}, "antisites": ["Ni on Si, 2.3 Å from the empty site", "Si on Ni, 3.8 Å from the empty site", "Si on Ni, 3.8 Å from the empty site"], "atoms_between_sites": ["Cl"], "element_of_the_empty_site": "Ni", "emptiest_Ni_site_before_it_was_emptied": {"neighbours_A": {"Si": [2.33, 2.33, 2.33, 2.33, 2.33, 2.33, 2.33, 2.33]}, "next_atom_beyond_those_A": 3.81, "Voronoi_volume_A3": 11.0}, "nearest_atom_to_that_site_now_A": 0.25, "Cl_to_that_A": 2.02, "host_atoms_well_off_their_sites": 3, "over_the_lowest_form_eV": {"r²SCAN": 2.03}}], "main_hops": [{"hop": 1, "between_forms": ["A", "D"], "atoms_that_move_A": [["Si", 2.48], ["Cl", 1.33]], "Cl_at_the_top": {"neighbours_A": {"Si": [2.08], "Ni": [2.2]}, "next_atom_beyond_those_A": 2.87, "Voronoi_volume_A3": 17.7}, "top_over_its_two_ends_eV": {"r²SCAN": [1.14, 0.95]}, "top_over_the_lowest_form_eV": {"r²SCAN": 1.14}}, {"hop": 2, "between_forms": ["F", "E"], "atoms_that_move_A": [["Si", 2.06], ["Si", 1.68]], "Si_at_the_top": {"neighbours_A": {"Cl": [2.21], "Si": [2.29, 2.38, 2.45, 2.46, 2.48, 2.89], "Ni": [2.84]}, "next_atom_beyond_those_A": 3.48, "Voronoi_volume_A3": 13.5, "Bader_charge_e": 0.59}, "top_over_its_two_ends_eV": {"r²SCAN": [0.09, 0.85]}, "top_over_the_lowest_form_eV": {"r²SCAN": 2.12}}], "lowest_route_in_any_direction": {"hops_in_a_repeat": 32, "repeat_A": 5.38, "highest_hop": 2, "migration_barrier_eV": {"r²SCAN": 2.12, "PBEsol": 1.74, "RPBE": 1.73}}}], "at_the_boundary": [{"defect": "Cl in place of Ni, with one Ni vacancy", "searched": {"PET-MAD": {"starts": 683, "forms": 548, "paths": 376}, "r²SCAN": {"forms": 30, "paths": 16, "further_tops_looked_at": 24}}, "forms": [{"form": "A", "Cl": {"height_A": 0.99, "neighbours_A": {"Si": [2.23, 2.23]}, "next_atom_beyond_those_A": 2.91, "Voronoi_volume_A3": 19.1, "from_the_nearest_Ni_site_A": 1.48, "Bader_charge_e": -0.9}, "emptiest_Ni_site_before_it_was_emptied": {"height_A": 1.6, "neighbours_A": {"Si": [2.25, 2.26, 2.27, 2.28, 2.31, 2.32, 2.36]}, "next_atom_beyond_those_A": 3.52, "Voronoi_volume_A3": 11.6}, "nearest_atom_to_that_site_now_A": 2.11, "Cl_to_that_A": 3.31, "host_atoms_well_off_their_sites": 1, "over_the_lowest_form_eV": {"r²SCAN": 0.0}}, {"form": "B", "Cl": {"height_A": 1.64, "neighbours_A": {"Si": [2.22, 2.49]}, "next_atom_beyond_those_A": 2.82, "Voronoi_volume_A3": 16.9, "from_the_nearest_Ni_site_A": 1.5}, "emptiest_Ni_site_before_it_was_emptied": {"height_A": 1.36, "neighbours_A": {"Si": [2.27, 2.36, 2.38, 2.4, 2.46, 2.55], "Ni": [2.43, 2.52, 2.59]}, "next_atom_beyond_those_A": 3.66, "Voronoi_volume_A3": 12.4}, "nearest_atom_to_that_site_now_A": 2.29, "Cl_to_that_A": 5.21, "host_atoms_well_off_their_sites": 1, "over_the_lowest_form_eV": {"r²SCAN": 0.47}}, {"form": "C", "Cl": {"height_A": 0.01, "neighbours_A": {"Si": [2.07]}, "next_atom_beyond_those_A": 2.72, "Voronoi_volume_A3": 19.7, "from_the_nearest_Ni_site_A": 1.68, "Bader_charge_e": -0.85}, "emptiest_Ni_site_before_it_was_emptied": {"height_A": 1.6, "neighbours_A": {"Si": [2.25, 2.26, 2.27, 2.28, 2.31, 2.32, 2.36]}, "next_atom_beyond_those_A": 3.52, "Voronoi_volume_A3": 11.6}, "nearest_atom_to_that_site_now_A": 1.96, "Cl_to_that_A": 3.71, "host_atoms_well_off_their_sites": 1, "over_the_lowest_form_eV": {"r²SCAN": 0.7}}, {"form": "D", "Cl": {"height_A": 0.06, "neighbours_A": {"Si": [2.06], "Ni": [2.23]}, "next_atom_beyond_those_A": 2.88, "Voronoi_volume_A3": 17.9, "from_the_nearest_Ni_site_A": 1.99, "Bader_charge_e": -0.84}, "emptiest_Ni_site_before_it_was_emptied": {"height_A": 0.09, "neighbours_A": {"Si": [2.32, 2.33, 2.39, 2.4, 2.45, 2.48, 2.57, 2.64], "Ni": [2.59]}, "next_atom_beyond_those_A": 3.42, "Voronoi_volume_A3": 12.6}, "nearest_atom_to_that_site_now_A": 2.02, "Cl_to_that_A": 4.22, "host_atoms_well_off_their_sites": 2, "over_the_lowest_form_eV": {"r²SCAN": 2.38}}], "main_hops": [{"hop": 1, "between_forms": ["B", "A"], "atoms_that_move_A": [["Ni", 4.64], ["Cl", 1.9], ["Si", 0.95]], "Cl_at_the_top": {"height_A": 0.99, "neighbours_A": {"Si": [2.21, 2.42], "Ni": [2.53]}, "next_atom_beyond_those_A": 2.82, "Voronoi_volume_A3": 18.2, "Bader_charge_e": -0.82}, "top": "A saddle that converged only to 0.18 eV/Å.", "top_over_its_two_ends_eV": {"r²SCAN": [1.9, 2.37]}, "top_over_the_lowest_form_eV": {"r²SCAN": 2.37}}, {"hop": 2, "between_forms": ["D", "one that isn't listed"], "atoms_that_move_A": [["Ni", 2.1]], "Ni_at_the_top": {"height_A": 0.8, "neighbours_A": {"Si": [2.15, 2.16, 2.18, 2.2]}, "next_atom_beyond_those_A": 2.64, "Voronoi_volume_A3": 13.7, "Bader_charge_e": -0.62}, "top_over_the_lowest_form_eV": {"r²SCAN": 2.71}}, {"hop": 3, "between_forms": ["D", "C"], "atoms_that_move_A": [["Ni", 2.77], ["Si", 1.24]], "Ni_at_the_top": {"height_A": 0.22, "neighbours_A": {"Si": [2.2, 2.21, 2.22], "Cl": [2.26]}, "next_atom_beyond_those_A": 2.52, "Voronoi_volume_A3": 12.9, "Bader_charge_e": -0.29}, "top_over_its_two_ends_eV": {"r²SCAN": [0.4, 2.08]}, "top_over_the_lowest_form_eV": {"r²SCAN": 2.78}}], "lowest_route_along_[001]": {"hops_in_a_repeat": 22, "repeat_A": {"[001]": 2.69, "[1-20]": 6.02}, "highest_hop": 3, "migration_barrier_eV": {"r²SCAN": 2.78, "PBEsol": 2.41, "RPBE": 2.37}}, "lowest_route_along_[1-20]": {"hops_in_a_repeat": 22, "repeat_A": {"[001]": 2.69, "[1-20]": 6.02}, "highest_hop": 3, "migration_barrier_eV": {"r²SCAN": 2.78, "PBEsol": 2.41, "RPBE": 2.37}}}], "result": {"in the perfect crystal": {"migration_barrier_eV": {"r²SCAN": 2.12, "PBEsol": 1.74, "RPBE": 1.73}}, "along [001]": {"migration_barrier_eV": {"r²SCAN": 2.78, "PBEsol": 2.41, "RPBE": 2.37}}, "along [1-20]": {"migration_barrier_eV": {"r²SCAN": 2.78, "PBEsol": 2.41, "RPBE": 2.37}}, "segregation_energy_eV_negative_if_bound": {"r²SCAN": -2.8, "PBEsol": -2.66, "RPBE": -2.35}, "easiest_top_over_the_lowest_state_in_the_perfect_crystal_eV": {"r²SCAN": -0.01, "PBEsol": -0.25, "RPBE": 0.02}, "easiest_direction_less_the_perfect_crystal_eV": {"r²SCAN": 0.66, "PBEsol": 0.67, "RPBE": 0.64}, "agreement": "The methods agree on the sign. In r²SCAN, PBEsol and RPBE the migration barrier is higher along the boundary. They span 0.03 eV, or 4% of the largest.", "with_the_segregation_energy_counted": {"about": "That difference plus the segregation energy is the change in the activation energy of the flux that this defect carries, while it's dilute and in equilibrium with the perfect crystal. A strongly bound one soon fills its sites, and then gains less. Another defect may carry more.", "easiest_direction_less_the_perfect_crystal_eV": {"r²SCAN": -2.13, "PBEsol": -1.99, "RPBE": -1.71}, "agreement": "The methods agree on the sign. In r²SCAN, PBEsol and RPBE that flux has a lower activation energy along the boundary. They span 0.42 eV, or 20% of the largest."}, "log10_rates": {"about": "The common logarithm of (kT/h) exp(−E/kT), per second, with that migration barrier as E. The prefactor is assumed, and entropies and correlation are left out, so it may be off by a few powers of ten. It's for a defect that is already there.", "at_100_C": {"easiest direction": {"r²SCAN": -24.7, "PBEsol": -19.7, "RPBE": -19.1, "spread": 5.6}, "perfect crystal": {"r²SCAN": -15.7, "PBEsol": -10.6, "RPBE": -10.5, "spread": 5.2}}, "at_400_C": {"easiest direction": {"r²SCAN": -7.7, "PBEsol": -4.9, "RPBE": -4.6, "spread": 3.1}, "perfect crystal": {"r²SCAN": -2.7, "PBEsol": 0.1, "RPBE": 0.2, "spread": 2.9}}}}, "structures": {"of": "Cl in place of Ni, with one Ni vacancy, at the boundary, relaxed in r²SCAN", "cell_A": [[10.7722, 0.0, 0.0], [5.3861, 12.0437, 0.0], [0.0, 0.0, 25.7388]], "boundary_at_z_A": 12.87, "symbols": "Si Si Si Si Si Si Si Si Si Si Si Si Si Si Si Si Si Si Si Si Si Si Si Si Si Si Si Si Ni Ni Ni Ni Ni Ni Ni Ni Ni Ni Ni Ni Ni Ni Si Si Si Si Si Si Si Si Si Si Si Si Si Si Si Si Si Si Si Si Si Si Si Si Si Si Si Si Si Si Si Si Si Si Si Si Si Si Si Si Si Si Si Si Si Si Si Si Si Si Si Si Si Si Si Si Si Si Si Si Si Si Si Si Si Si Si Si Si Si Si Si Si Si Si Si Si Si Si Si Si Si Si Si Si Si Si Si Si Si Si Si Si Si Si Si Si Si Si Si Si Si Si Si Si Si Si Si Si Si Si Si Si Si Si Si Si Si Si Si Si Si Si Si Si Si Si Si Si Si Si Si Si Si Si Si Si Si Si Si Ni Ni Ni Ni Ni Ni Ni Ni Ni Ni Ni Ni Ni Ni Ni Ni Ni Ni Ni Ni Ni Ni Ni Ni Ni Ni Ni Ni Ni Ni Ni Ni Ni Ni Ni Ni Ni Ni Ni Ni Ni Ni Ni Ni Ni Ni Ni Ni Ni Ni Ni Ni Ni Ni Ni Ni Ni Ni Ni Ni Ni Ni Ni Ni Ni Ni Ni Ni Cl", "lowest_form_A": [[1.38, 4.05, 0.1], [4.01, 4.06, 0.12], [-1.51, 4.12, 0.16], [4.1, 9.95, 0.28], [1.2, 1.73, 1.26], [6.46, 7.84, 1.29], [1.62, 7.74, 1.3], [3.99, 5.5, 23.76], [6.82, 5.53, 23.78], [1.36, 5.6, 23.8], [-1.44, 5.64, 23.81], [6.92, 7.82, 24.72], [3.88, 7.79, 24.83], [2.76, 2.06, 25.24], [9.46, 10.07, 0.1], [12.09, 10.08, 0.12], [6.57, 10.14, 0.16], [12.18, 15.97, 0.28], [9.27, 7.75, 1.26], [14.54, 13.86, 1.29], [9.7, 13.76, 1.3], [12.07, 11.52, 23.76], [14.9, 11.56, 23.78], [9.44, 11.62, 23.8], [6.64, 11.66, 23.81], [15.0, 13.84, 24.72], [11.96, 13.81, 24.83], [10.84, 8.08, 25.24], [2.7, 5.97, 0.09], [7.93, 6.08, 0.41], [4.0, 7.81, 1.36], [-0.06, 3.63, 1.92], [2.58, 9.78, 1.99], [2.78, 9.78, 24.13], [-0.1, 3.77, 24.14], [10.78, 11.99, 0.09], [16.01, 12.1, 0.41], [12.08, 13.83, 1.36], [8.02, 9.65, 1.92], [10.65, 15.8, 1.99], [10.86, 15.8, 24.13], [7.97, 9.79, 24.14], [3.98, 5.64, 2.28], [1.37, 5.44, 2.3], [-1.4, 5.48, 2.35], [6.72, 5.48, 2.41], [4.02, 9.02, 3.6], [1.34, 3.0, 3.64], [4.01, 3.02, 3.69], [-1.32, 3.02, 3.72], [1.34, 6.62, 4.84], [-1.3, 6.6, 4.84], [4.03, 6.6, 4.86], [6.77, 6.61, 4.89], [4.04, 4.21, 5.96], [4.06, 10.2, 6.0], [1.38, 4.21, 5.98], [-1.31, 4.2, 5.97], [6.76, 7.76, 7.2], [1.35, 1.75, 7.26], [4.04, 7.77, 7.29], [1.38, 7.78, 7.31], [-1.28, 5.27, 8.43], [1.4, 5.33, 8.43], [6.74, 5.28, 8.39], [4.06, 5.32, 8.46], [6.81, 8.98, 9.55], [1.42, 2.91, 9.53], [4.08, 8.95, 9.66], [1.36, 9.0, 9.67], [1.42, 6.53, 10.93], [-1.18, 6.53, 10.57], [4.06, 6.42, 10.97], [6.64, 6.54, 10.56], [-0.36, 3.74, 12.39], [1.91, 4.25, 11.9], [2.61, 9.96, 12.41], [4.03, 8.02, 12.99], [1.39, 7.96, 13.01], [6.89, 8.06, 13.12], [1.36, 1.96, 13.13], [4.13, 10.32, 14.22], [-1.41, 4.37, 14.34], [3.81, 4.26, 14.17], [1.4, 6.36, 15.15], [4.01, 6.6, 15.2], [6.74, 6.61, 15.22], [-1.35, 6.58, 15.32], [1.37, 3.02, 16.47], [4.0, 9.05, 16.56], [1.35, 9.01, 16.59], [6.69, 9.03, 16.63], [4.03, 5.41, 17.73], [6.69, 5.43, 17.71], [1.34, 5.44, 17.77], [-1.38, 5.44, 17.78], [1.35, 7.82, 18.88], [1.32, 1.84, 18.89], [4.0, 7.81, 18.88], [6.7, 7.84, 18.89], [-1.37, 4.27, 20.1], [4.0, 10.28, 20.16], [1.33, 4.26, 20.16], [4.01, 4.25, 20.17], [6.7, 6.68, 21.3], [4.03, 6.66, 21.32], [-1.36, 6.72, 21.34], [1.3, 6.69, 21.38], [-1.38, 3.1, 22.42], [4.05, 9.07, 22.43], [1.3, 3.09, 22.51], [4.04, 3.05, 22.51], [12.06, 11.66, 2.29], [9.45, 11.46, 2.31], [6.68, 11.49, 2.36], [14.8, 11.49, 2.42], [12.11, 15.03, 3.59], [9.43, 9.04, 3.63], [12.09, 9.05, 3.7], [6.76, 9.04, 3.72], [9.41, 12.65, 4.83], [6.78, 12.63, 4.83], [12.13, 12.62, 4.88], [14.85, 12.62, 4.9], [12.11, 10.24, 5.99], [12.13, 16.23, 5.96], [9.46, 10.24, 6.01], [6.77, 10.22, 6.01], [14.83, 13.8, 7.26], [9.48, 7.79, 7.21], [12.15, 13.8, 7.27], [9.5, 13.79, 7.29], [6.75, 11.4, 8.43], [9.47, 11.4, 8.44], [14.81, 11.34, 8.47], [12.19, 11.35, 8.49], [14.74, 14.98, 9.65], [9.42, 8.98, 9.56], [12.28, 14.96, 9.68], [9.46, 14.98, 9.57], [9.55, 12.51, 10.91], [6.8, 12.58, 10.73], [12.07, 12.4, 10.99], [15.2, 12.08, 11.12], [6.32, 10.42, 11.81], [9.66, 10.29, 11.98], [10.84, 15.91, 12.35], [12.16, 13.9, 12.83], [9.5, 13.96, 13.04], [14.85, 13.69, 12.84], [9.3, 8.21, 13.19], [12.23, 16.39, 14.24], [7.02, 10.24, 14.15], [11.85, 10.29, 14.21], [9.47, 12.41, 15.2], [12.08, 12.62, 15.17], [14.84, 12.61, 15.29], [6.78, 12.61, 15.41], [9.44, 9.04, 16.49], [12.1, 15.03, 16.47], [9.44, 15.04, 16.6], [14.79, 15.02, 16.53], [12.1, 11.44, 17.74], [14.76, 11.46, 17.72], [9.44, 11.46, 17.77], [6.68, 11.46, 17.79], [9.43, 13.85, 18.87], [9.4, 7.85, 18.88], [12.09, 13.83, 18.87], [14.77, 13.86, 18.9], [6.71, 10.31, 20.13], [12.09, 16.3, 20.11], [9.41, 10.29, 20.16], [12.1, 10.27, 20.17], [14.78, 12.7, 21.31], [12.11, 12.69, 21.32], [6.73, 12.74, 21.34], [9.39, 12.72, 21.37], [6.7, 9.12, 22.42], [12.13, 15.1, 22.42], [9.38, 9.1, 22.51], [12.12, 9.07, 22.52], [0.02, 7.23, 3.02], [5.45, 7.24, 3.21], [2.66, 4.86, 4.13], [5.42, 10.86, 4.2], [2.69, 8.41, 5.5], [0.06, 2.37, 5.48], [0.04, 5.97, 6.66], [5.37, 5.97, 6.65], [5.43, 9.58, 7.77], [2.73, 3.56, 7.72], [-0.06, 1.12, 9.08], [2.72, 7.12, 9.12], [0.13, 4.65, 10.28], [5.42, 4.67, 10.21], [2.74, 2.22, 11.26], [5.52, 8.28, 11.3], [2.78, 6.08, 13.03], [1.38, 4.17, 14.15], [5.37, 8.46, 14.85], [2.83, 2.26, 14.88], [5.33, 4.81, 15.94], [-0.05, 4.78, 16.11], [2.7, 7.17, 17.02], [-0.04, 1.19, 17.11], [2.68, 3.63, 18.38], [5.31, 9.66, 18.4], [5.36, 6.05, 19.52], [-0.01, 6.08, 19.56], [-0.04, 2.45, 20.65], [2.67, 8.43, 20.65], [5.38, 10.95, 21.91], [2.67, 4.9, 21.95], [5.38, 7.29, 23.12], [-0.04, 7.33, 23.14], [8.09, 13.25, 3.01], [13.54, 13.26, 3.22], [10.73, 10.89, 4.16], [13.49, 16.9, 4.17], [10.78, 14.42, 5.48], [8.15, 8.41, 5.46], [8.1, 12.02, 6.67], [13.48, 11.98, 6.66], [13.5, 15.63, 7.69], [10.8, 9.61, 7.78], [8.12, 7.11, 8.93], [10.88, 13.15, 9.11], [8.12, 10.77, 10.26], [13.52, 10.76, 10.31], [10.67, 8.28, 11.29], [10.78, 12.07, 13.11], [5.54, 12.0, 13.58], [9.44, 10.26, 14.25], [13.49, 14.39, 14.67], [10.88, 8.26, 14.87], [13.41, 10.85, 15.94], [8.01, 10.81, 16.13], [10.8, 13.2, 17.02], [8.05, 7.2, 17.08], [10.77, 9.65, 18.38], [13.4, 15.66, 18.31], [13.44, 12.07, 19.52], [8.07, 12.1, 19.55], [8.04, 8.47, 20.64], [10.76, 14.46, 20.64], [13.45, 16.96, 21.88], [10.75, 10.92, 21.95], [13.45, 13.31, 23.12], [8.04, 13.35, 23.13], [-2.67, 5.5, 11.88]], "top_of_the_easiest_route_A": [[1.38, 4.05, 0.1], [4.01, 4.06, 0.12], [-1.51, 4.12, 0.16], [4.1, 9.95, 0.28], [1.2, 1.73, 1.26], [6.46, 7.84, 1.29], [1.62, 7.74, 1.3], [3.99, 5.5, 23.76], [6.82, 5.53, 23.78], [1.36, 5.6, 23.8], [-1.44, 5.64, 23.81], [6.92, 7.82, 24.72], [3.88, 7.79, 24.83], [2.76, 2.06, 25.24], [9.46, 10.07, 0.1], [12.09, 10.08, 0.12], [6.57, 10.14, 0.16], [12.18, 15.97, 0.28], [9.27, 7.75, 1.26], [14.54, 13.86, 1.29], [9.7, 13.76, 1.3], [12.07, 11.52, 23.76], [14.9, 11.56, 23.78], [9.44, 11.62, 23.8], [6.64, 11.66, 23.81], [15.0, 13.84, 24.72], [11.96, 13.81, 24.83], [10.84, 8.08, 25.24], [2.7, 5.97, 0.09], [7.93, 6.08, 0.41], [4.0, 7.81, 1.36], [-0.06, 3.63, 1.92], [2.58, 9.78, 1.99], [2.78, 9.78, 24.13], [-0.1, 3.77, 24.14], [10.78, 11.99, 0.09], [16.01, 12.1, 0.41], [12.08, 13.83, 1.36], [8.02, 9.65, 1.92], [10.65, 15.8, 1.99], [10.86, 15.8, 24.13], [7.97, 9.79, 24.14], [3.98, 5.64, 2.28], [1.36, 5.44, 2.29], [-1.4, 5.47, 2.35], [6.72, 5.48, 2.42], [4.02, 9.02, 3.59], [1.33, 3.01, 3.65], [4.0, 3.03, 3.68], [-1.33, 3.02, 3.73], [1.32, 6.64, 4.82], [-1.32, 6.61, 4.82], [4.01, 6.62, 4.84], [6.77, 6.61, 4.87], [4.03, 4.22, 5.95], [4.03, 10.22, 6.0], [1.36, 4.23, 5.98], [-1.34, 4.21, 6.01], [6.74, 7.78, 7.18], [1.36, 1.74, 7.27], [4.02, 7.8, 7.23], [1.32, 7.84, 7.24], [-1.32, 5.36, 8.42], [1.36, 5.35, 8.38], [6.72, 5.37, 8.4], [3.99, 5.41, 8.36], [6.69, 8.98, 9.59], [1.39, 2.91, 9.54], [4.14, 9.02, 9.7], [1.28, 9.01, 9.64], [1.33, 6.53, 10.81], [-1.47, 6.42, 10.82], [4.07, 6.85, 10.72], [6.64, 6.81, 10.7], [-1.45, 4.22, 11.8], [1.47, 4.37, 12.03], [2.54, 9.95, 12.32], [3.74, 7.9, 13.04], [1.36, 7.84, 13.02], [6.88, 8.03, 12.82], [1.24, 2.08, 13.14], [4.18, 10.23, 14.05], [-1.01, 4.14, 14.16], [3.65, 4.39, 14.26], [1.44, 6.32, 15.25], [4.05, 6.56, 15.27], [6.75, 6.63, 15.47], [-1.44, 6.45, 15.35], [1.39, 2.97, 16.49], [4.07, 9.0, 16.48], [1.35, 8.94, 16.55], [6.71, 9.02, 16.59], [4.05, 5.38, 17.76], [6.72, 5.42, 17.8], [1.37, 5.42, 17.77], [-1.38, 5.42, 17.81], [1.37, 7.81, 18.89], [1.33, 1.79, 18.88], [4.02, 7.81, 18.91], [6.7, 7.84, 18.95], [-1.35, 4.27, 20.14], [4.01, 10.26, 20.13], [1.35, 4.24, 20.16], [4.02, 4.22, 20.18], [6.72, 6.68, 21.32], [4.03, 6.66, 21.33], [-1.34, 6.71, 21.35], [1.32, 6.69, 21.38], [-1.37, 3.09, 22.42], [4.05, 9.08, 22.44], [1.3, 3.08, 22.51], [4.04, 3.04, 22.52], [12.06, 11.66, 2.29], [9.44, 11.47, 2.31], [6.68, 11.49, 2.36], [14.8, 11.49, 2.42], [12.1, 15.04, 3.59], [9.43, 9.04, 3.63], [12.08, 9.06, 3.68], [6.75, 9.05, 3.72], [9.4, 12.65, 4.82], [6.76, 12.64, 4.83], [12.12, 12.63, 4.87], [14.84, 12.63, 4.9], [12.1, 10.26, 5.98], [12.12, 16.23, 5.98], [9.44, 10.26, 5.99], [6.76, 10.22, 6.01], [14.83, 13.79, 7.27], [9.46, 7.82, 7.22], [12.11, 13.81, 7.29], [9.46, 13.79, 7.25], [6.77, 11.39, 8.41], [9.42, 11.43, 8.45], [14.8, 11.36, 8.44], [12.15, 11.4, 8.5], [14.82, 14.94, 9.56], [9.42, 9.0, 9.54], [12.12, 15.09, 9.69], [9.45, 15.04, 9.55], [9.52, 12.52, 10.94], [6.69, 12.53, 10.96], [12.12, 12.46, 10.96], [14.87, 12.43, 10.93], [6.45, 10.18, 11.76], [9.56, 10.21, 11.96], [9.22, 16.21, 11.78], [12.04, 13.94, 13.03], [9.65, 14.09, 13.06], [15.0, 13.85, 13.02], [9.25, 8.06, 13.17], [12.71, 16.49, 14.69], [6.99, 10.21, 14.16], [11.79, 10.18, 14.16], [9.48, 12.38, 15.14], [12.1, 12.54, 15.14], [14.88, 12.51, 15.21], [6.76, 12.56, 15.27], [9.45, 9.03, 16.49], [12.13, 14.95, 16.58], [9.46, 14.99, 16.58], [14.81, 14.99, 16.64], [12.15, 11.39, 17.68], [14.77, 11.4, 17.69], [9.43, 11.42, 17.76], [6.71, 11.44, 17.79], [9.46, 13.81, 18.86], [9.44, 7.85, 18.92], [12.09, 13.8, 18.88], [14.81, 13.83, 18.88], [6.72, 10.29, 20.12], [12.09, 16.29, 20.16], [9.44, 10.27, 20.16], [12.11, 10.26, 20.17], [14.78, 12.69, 21.3], [12.12, 12.67, 21.31], [6.74, 12.73, 21.34], [9.39, 12.7, 21.38], [6.7, 9.12, 22.43], [12.13, 15.09, 22.43], [9.39, 9.11, 22.53], [12.12, 9.07, 22.52], [0.01, 7.23, 3.0], [5.45, 7.25, 3.2], [2.64, 4.87, 4.13], [5.4, 10.86, 4.21], [2.67, 8.42, 5.46], [0.04, 2.38, 5.51], [0.0, 6.01, 6.63], [5.37, 5.98, 6.6], [5.4, 9.58, 7.77], [2.72, 3.57, 7.72], [0.02, 1.07, 9.07], [2.62, 7.19, 9.01], [0.08, 4.66, 10.15], [5.29, 4.92, 10.13], [2.69, 2.25, 11.29], [4.75, 5.99, 12.65], [1.36, 4.2, 14.28], [5.47, 8.35, 14.68], [2.83, 2.23, 14.84], [5.4, 4.76, 16.0], [-0.06, 4.74, 16.16], [2.75, 7.17, 17.08], [-0.01, 1.12, 17.06], [2.7, 3.59, 18.38], [5.33, 9.63, 18.36], [5.36, 6.03, 19.55], [0.02, 6.06, 19.56], [-0.02, 2.43, 20.64], [2.68, 8.43, 20.67], [5.38, 10.94, 21.89], [2.68, 4.89, 21.96], [5.38, 7.29, 23.12], [-0.04, 7.33, 23.14], [8.08, 13.26, 3.01], [13.54, 13.26, 3.21], [10.74, 10.9, 4.14], [13.48, 16.88, 4.19], [10.77, 14.42, 5.47], [8.14, 8.42, 5.45], [8.09, 12.02, 6.63], [13.46, 12.01, 6.67], [13.47, 15.62, 7.77], [10.77, 9.67, 7.76], [8.1, 7.17, 8.94], [10.79, 13.2, 9.1], [8.1, 10.78, 10.24], [13.49, 10.73, 10.25], [10.61, 8.22, 11.28], [13.53, 14.3, 11.3], [10.79, 11.95, 12.96], [5.59, 11.88, 13.22], [9.4, 10.18, 14.22], [13.56, 14.37, 14.8], [10.82, 8.14, 14.86], [13.45, 10.76, 15.84], [8.01, 10.81, 16.11], [10.81, 13.12, 17.0], [8.07, 7.23, 17.2], [10.8, 9.64, 18.37], [13.41, 15.64, 18.41], [13.46, 12.05, 19.5], [8.09, 12.08, 19.56], [8.06, 8.47, 20.67], [10.76, 14.44, 20.65], [13.46, 16.96, 21.91], [10.76, 10.92, 21.95], [13.46, 13.31, 23.11], [8.04, 13.35, 23.14], [-4.04, 4.9, 12.75]]}, "notes_on_the_results": {"doubts": ["For Cl in place of Ni, with one Ni vacancy, in the perfect crystal: its lowest form has an atom on another element's site, and might come apart. Such forms weren't sought systematically, so other cells may have one that was missed.", "For Cl in place of Ni, with one Ni vacancy, in the perfect crystal: its route in any direction passes a form with an atom on another element's site, and such routes weren't sought systematically.", "In the perfect crystal a lone Ni vacancy's lowest route passes through antisites in r²SCAN. Those weren't sought systematically beside the guest, so the guest's barrier may be too high, and its values don't compare with that vacancy's."]}, "run_times": ["search for forms and paths on the learned potential PET-MAD (251 atoms): 21,138 s on 16 vCPUs (Intel Xeon).", "r²SCAN relaxations of forms, paths and saddles in the DFT code, 19 runs (251 atoms): 11 to 158 s each on one H100.", "force constants on the learned potential PET-MAD, from which DFT's optimiser starts, 12 runs (251 atoms): 95 to 928 s each on 8 vCPUs (AMD EPYC, Intel Xeon).", "search for forms and paths on the learned potential PET-MAD, 17 runs (95 to 251 atoms): 4 to 2,259 s each on 8 vCPUs (AMD EPYC, Intel Xeon).", "r²SCAN single point, with a search for lower electronic states, in the DFT code, 7 runs (251 atoms): 56 to 68 s each on one H100.", "PBEsol stresses of the perfect crystal, for its lattice, in the DFT code (3 atoms): 6 s on 16 vCPUs (AMD EPYC).", "PBEsol single point, with a search for lower electronic states, in the DFT code, 3 runs (251 to 252 atoms): 31 to 34 s each on one H100.", "RPBE stresses of the perfect crystal, for its lattice, in the DFT code (3 atoms): 6 s on 16 vCPUs (AMD EPYC).", "RPBE single point, with a search for lower electronic states, in the DFT code, 3 runs (251 to 252 atoms): 34 to 41 s each on one H100.", "r²SCAN single point, with a search for lower electronic states, in the DFT code (252 atoms): 59 s on one H200.", "r²SCAN relaxations of forms, paths and saddles in the DFT code, 10 runs (95 atoms): 159 to 766 s each on 8 vCPUs (AMD EPYC 9755).", "r²SCAN single point, with a search for lower electronic states, in the DFT code, 9 runs (95 to 96 atoms): 436 to 698 s each on 8 vCPUs (AMD EPYC, AMD EPYC 9755).", "PBEsol single point, with a search for lower electronic states, in the DFT code, 4 runs (95 to 96 atoms): 173 to 252 s each on 8 vCPUs (AMD EPYC, AMD EPYC 9755).", "RPBE single point, with a search for lower electronic states, in the DFT code, 4 runs (95 to 96 atoms): 211 to 266 s each on 8 vCPUs (AMD EPYC, AMD EPYC 9755)."]}